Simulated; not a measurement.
{"formula": "CaCl2·4H2O", "space_group": "P2_1/c", "property": "spin–orbit splittings at the band edges", "method": {"name": "r²SCAN with spin–orbit coupling", "program": "dft", "known_error": "In our tests on 11 semiconductors with no atom heavier than tellurium, r²SCAN's split-off energies were typically 5% under the measured ones (in Carrier and Wei, arXiv:cond-mat/0403409), while its gaps are usually too narrow, and its spin splittings have had only one test against measurement (Sakano et al., arXiv:1205.3005)."}, "notes": ["The bands, and so the gap, were made self-consistent with spin–orbit coupling, with no atom moved.", "The crystal has an inversion, which with time reversal keeps every level twofold, so no band's spins are split.", "Coordinates of k are in the reciprocal axes of the conventional cell.", "The remaining notes are on the crystal's structure and ground state.", "Another structure of this formula may hold other molecules, as an isomer does, and then isn't a form of the same compound.", "In a crystal of molecules, the gap in r²SCAN+rVV10 was typically 35 to 45% narrower than by G₀W₀ in our tests."], "caution": "The crystal's structure or ground state is in some doubt; see the notes after the results.", "structure": {"cell": {"a": 6.109, "b": 7.245, "c": 8.765, "beta": 110.63}, "sites": [["Ca", "2a", 0, 0, 0], ["O", "4e", -0.0027, -0.0017, 0.7337], ["O", "4e", 0.2844, 0.2292, 0.0725], ["H", "4e", 0.1092, 0.564, 0.8602], ["H", "4e", 0.1082, 0.5623, 0.1929], ["H", "4e", 0.3902, 0.2385, 0.1854], ["H", "4e", 0.3844, 0.2547, 0.0096], ["Cl", "4e", 0.3244, 0.7219, 0.0802]], "relaxed_in": "r²SCAN+rVV10", "starting_structure": "a calculated one from the Materials Project"}, "values": {"r²SCAN_gap_without_the_coupling_eV": 5.99, "r²SCAN_gap_with_the_coupling_eV": 5.99, "valence_top_at": "zone-boundary point k = (0.5, 0, 0)", "conduction_bottom_at": "Γ", "valence_spin_splitting_meV": 0, "valence_spin_splitting_coefficient_α_eV_Å": 0, "conduction_spin_splitting_meV": 0, "conduction_spin_splitting_coefficient_α_eV_Å": 0}, "ground_state": {"method": "r²SCAN+rVV10", "program": "dft", "energy_above_hull_meV_per_atom": 19, "magnetic_order": "none"}, "notes_on_the_results": {"notes": ["Without the coupling, neither edge is a threefold level that lies clear of the other bands, so no split-off energy is given.", "The remaining notes are on the crystal's structure and ground state.", "The crystal lies 19 meV per atom above another structure of this formula, one from the Materials Project in space group P-1."]}, "run_times": {"this_property": ["r²SCAN single point (30 atoms, 24 k-points): 11 s on 4 vCPUs (AMD EPYC).", "r²SCAN single point (30 atoms, 120 k-points): 12 s on 16 vCPUs (AMD EPYC).", "r²SCAN single point with band energies, 2 runs (30 atoms, 24 k-points): 7 s (bands at 20 k-points) and 11 s (bands at 84 k-points) on 16 vCPUs (AMD EPYC).", "r²SCAN+SOC single point with band energies (30 atoms, 24 k-points, with a search for the band edges over many further k-points): 22 s on 16 vCPUs (AMD EPYC).", "Together these used 15 vCPU-minutes."]}}